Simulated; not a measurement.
{"formula": "La", "space_group": "Fm-3m", "property": "surface energy and work function", "of": {"face": "(1 0 0)", "termination": "La, with La at 2.64 Å beneath it as cut"}, "method": {"name": "r²SCAN on a slab", "program": "dft", "known_error": "In our r²SCAN tests, work functions were 0.2 eV too low on average and up to 0.7 (37 faces of 16 crystals), and five elements' mean surface energies within 21% of measurement; compounds' are untested."}, "notes": ["The surface stress is rough: in our test on one face of a metal, it went from 0.8 to 1.9 N/m with the mesh and the thickness.", "The cut breaks 28.6 La–La (3.74 Å) bonds per nm², for the two new faces together.", "The slab is bare and stoichiometric. A learned potential (PET-OMat) chose its cut and starting positions, from which r²SCAN relaxed it. A reconstruction may have been missed, and no other thickness was tried.", "The remaining notes are on the crystal's structure and ground state.", "A real form can lie above another if it is made at high pressure or temperature. DFT can also misrank two forms, as r²SCAN puts rutile above anatase, and hcp Co above bcc."], "values": {"surface_energy_J_per_m2": 0.72, "work_function_eV": 2.71, "tensile_surface_stress_averaged_over_directions_N_per_m": 0.5, "outer_atoms_move_out_from_slab_middle_A": {"La": -0.28}}, "measured": ["Measured on La (P63/mmc): work function 3.5 eV (photoelectric measurement).", "Measured on La (P63/mmc): work function 3.4 eV.", "Measured on La (P63/mmc): work function 3.3 eV (value at 0 K)."], "structure": {"cell": {"a": 5.286}, "sites": [["La", "4a", 0, 0, 0]], "relaxed_in": "r²SCAN", "starting_structure": "a measured one from the Crystallography Open Database", "slab": {"atoms": 6, "thickness_A": 15.9, "surface_cell": {"a": 3.74, "b": 3.74, "gamma": 90.0}}}, "ground_state": {"method": "r²SCAN", "program": "dft", "energy_above_hull_meV_per_atom": 12, "magnetic_order": "none"}, "notes_on_the_results": {"notes": ["The remaining notes are on the crystal's structure and ground state.", "Another structure of this formula, a measured one (COD 9008525) in space group P6_3/mmc, lies 11 meV per atom below the crystal."]}, "run_times": {"this_property": ["The learned potential PET-OMat, first guess at the structure, which DFT may not use (1 atom): 7 s on 4 vCPUs (Intel Xeon).", "The learned potential PET-OMat, screening and relaxations of candidate slabs, 3 runs (at most 112 atoms): from 14 s (1 face) to 30 s (7 faces) on 16 vCPUs (AMD EPYC), summing to 61 s.", "r²SCAN relaxation in a fixed cell, 2 runs (100 k-points, cell with vacuum): 12 s (5 atoms, 3 steps) and 26 s (6 atoms, 5 steps) on 4 vCPUs (AMD EPYC).", "r²SCAN relaxation in a fixed cell, 2 runs (16 atoms, 40 k-points, cell with vacuum): 53 s (6 steps) and 2.1 min (7 steps) on 16 vCPUs (AMD EPYC).", "r²SCAN single point, 4 runs: from 11 s (5 atoms, 225 k-points, cell with vacuum) to 25 s (6 atoms, 225 k-points, cell with vacuum) on 4 vCPUs (AMD EPYC), summing to 66 s.", "r²SCAN single point, 3 runs: from 20 s (2 atoms, 3,150 k-points) to 98 s (16 atoms, 90 k-points, cell with vacuum) on 16 vCPUs (AMD EPYC), summing to 2.6 min.", "Together these used 1.9 vCPU-hours.", "These runs were for 4 cuts of its faces together."]}}